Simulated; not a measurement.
{"material": "β-AlGaO₃/β-Ga₂O₃ on β-Ga₂O₃(−201)", "family": "junctions of β-Ga₂O₃'s alloys", "design": {"substrate": "beta-Ga2O3", "face": "-201", "first": "beta-AlGaO3", "second": "beta-Ga2O3"}, "junction": "β-AlGaO₃/β-Ga₂O₃ on β-Ga₂O₃(−201)", "structure": "β-gallia", "substrate": "β-Ga₂O₃", "face": "(−201)", "method": {"program": "dft", "version": "0.2.0 for most permittivities and relaxations of superlattices", "settings": "PAW at 520 eV. Each layer is relaxed in r²SCAN as a strained bulk crystal. Its band edges are those of a dielectric-dependent hybrid, which is PBE0 with its share of exact exchange set once to the inverse of the layer's electronic permittivity in r²SCAN. r²SCAN adds the shifts from a finer k-mesh and from spin–orbit coupling. The potentials at the atoms of an r²SCAN superlattice line up the two layers, whose middles are held while the interfaces relax, and the barriers are the mean of its two interfaces'."}, "check_against_measurements": {"summary": "The barrier for electrons was compared with 10 measured junctions of β-(Al,Ga)₂O₃ on β-Ga₂O₃ (Bhuiyan et al., 2020, 2021 and 2023; Wakabayashi et al., 2018), each a valence offset from photoemission plus measured gaps, with up to 52% Al, which was rounded to eighths. Its mean error was 0.07 eV in a value and 0.12 eV in a change between two junctions, but nine of the ten come from one laboratory and are uncertain by 0.15 to 0.2 eV, and four are on (100), which isn't offered here since its calculated value depends by up to 0.2 eV on where the alloy's cell is cut. The barrier for holes, on which the type of alignment rests, failed its check, and the face's effect, alloys with In or more Al, other substrates and the gaps are unchecked.", "properties": {"barrier for electrons": {"bar": "met", "least_change_taken_as_resolved": "0.2 eV"}}, "failed": {"barrier for holes": "an error in a change of 0.133 eV, against a bar of 0.06 and 0.125 for predicting no change"}}, "warnings": "An alloy is one small ordered cell, the interfaces are undoped, and the atoms don't vibrate. Whether a layer could be grown, or would relax its strain, separate or take another structure, is untested.", "definitions": "The barrier for electrons is the second layer's conduction edge less the first's, and that for holes is the first's valence edge less the second's. Of the four methods, the last is the result, and the only one that the check against measurements speaks of. The substrate only sets the lattice in the plane. Strain is positive under tension, against a lattice that in an alloy is interpolated linearly between calculated ones.", "barriers_from_the_first_layer_into_the_second_eV": {"r²SCAN": {"electrons": -0.78, "holes": 0.082}, "HSE06": {"electrons": -0.727, "holes": 0.06}, "dielectric-dependent hybrid": {"electrons": -0.85, "holes": -0.154}, "that hybrid with spin–orbit coupling": {"electrons": -0.85, "holes": -0.154}}, "calculated_alignment": "straddling (type I)", "layers": [{"material": "β-AlGaO₃", "is_an_ordered_model_of_an_alloy": true, "strains_along_the_cell_vectors_in_the_plane_percent": [1.9, 2.19], "principal_strains_in_the_plane_percent": [1.9, 2.19], "strain_along_the_growth_percent": -1.43, "mean_bonds_A": {"Al–O": 1.955, "Ga–O in tetrahedra": 1.854}, "electronic_permittivity_r2scan": 3.38, "share_of_exact_exchange": 0.296, "orbitals_of_the_edges_r2scan": {"valence": {"O 2p": 0.984, "Ga 3d": 0.009}, "conduction": {"O 2s": 0.307, "O 2p": 0.055, "Al 3s": 0.213, "Ga 4s": 0.422}}, "gap_eV": {"r²SCAN": 3.721, "HSE06": 4.841, "dielectric-dependent hybrid": 6.053, "that hybrid with spin–orbit coupling": 6.054}, "structure_before_relaxing_A": {"symbols": ["O", "O", "O", "O", "O", "O", "O", "O", "O", "O", "O", "O", "Al", "Al", "Al", "Al", "Ga", "Ga", "Ga", "Ga"], "cell": [[14.736743, 0.0, 0.0], [0.0, 3.039, 0.0], [3.330335, 0.0, 4.558076]], "positions": [[3.272139, 0.0, 0.989102], [10.640511, 1.5195, 0.989102], [13.037854, 0.0, 1.002777], [5.669483, 1.5195, 1.002777], [8.191964, 0.0, 1.20789], [15.560335, 1.5195, 1.20789], [9.875115, 0.0, 3.350186], [2.506743, 1.5195, 3.350186], [5.029224, 0.0, 3.555299], [12.397596, 1.5195, 3.555299], [14.794939, 0.0, 3.568973], [7.426567, 1.5195, 3.568973], [5.030475, 0.0, 0.027348], [12.398847, 1.5195, 0.027348], [13.036604, 0.0, 4.530727], [5.668232, 1.5195, 4.530727], [14.692616, 0.0, 1.754859], [7.324244, 1.5195, 1.754859], [3.374463, 0.0, 2.803217], [10.742835, 1.5195, 2.803217]]}, "structure_after_relaxing_A": {"symbols": ["O", "O", "O", "O", "O", "O", "O", "O", "O", "O", "O", "O", "Al", "Al", "Al", "Al", "Ga", "Ga", "Ga", "Ga"], "cell": [[14.736743, 0.0, 0.0], [0.0, 3.039, 0.0], [3.449676, 0.0, 4.547527]], "positions": [[3.325463, -0.0, 0.968839], [10.693835, 1.5195, 0.968839], [13.058429, -0.0, 0.946653], [5.690057, 1.5195, 0.946653], [8.270512, -0.0, 1.162664], [15.638884, 1.5195, 1.162664], [9.915907, -0.0, 3.384862], [2.547535, 1.5195, 3.384862], [5.12799, -0.0, 3.600874], [12.496362, 1.5195, 3.600874], [14.860956, -0.0, 3.578687], [7.492584, 1.5195, 3.578687], [5.008453, -0.0, 0.016292], [12.376825, 1.5195, 0.016292], [13.177966, -0.0, 4.531235], [5.809594, 1.5195, 4.531235], [14.737211, -0.0, 1.708095], [7.368839, 1.5195, 1.708095], [3.449208, -0.0, 2.839431], [10.81758, 1.5195, 2.839431]]}}, {"material": "β-Ga₂O₃", "is_an_ordered_model_of_an_alloy": false, "strains_along_the_cell_vectors_in_the_plane_percent": [0.0, 0.0], "principal_strains_in_the_plane_percent": [0.0, 0.0], "strain_along_the_growth_percent": -0.01, "mean_bonds_A": {"Ga–O": 1.998, "Ga–O in tetrahedra": 1.844}, "electronic_permittivity_r2scan": 3.77, "share_of_exact_exchange": 0.265, "orbitals_of_the_edges_r2scan": {"valence": {"O 2p": 0.986, "Ga 4p": 0.005, "Ga 3d": 0.007}, "conduction": {"O 2s": 0.318, "O 2p": 0.009, "Ga 4s": 0.66, "Ga 4p": 0.012}}, "gap_eV": {"r²SCAN": 3.023, "HSE06": 4.173, "dielectric-dependent hybrid": 5.05, "that hybrid with spin–orbit coupling": 5.05}, "structure_before_relaxing_A": {"symbols": ["O", "O", "O", "O", "O", "O", "O", "O", "O", "O", "O", "O", "Ga", "Ga", "Ga", "Ga", "Ga", "Ga", "Ga", "Ga"], "cell": [[14.736743, 0.0, 0.0], [0.0, 3.039, 0.0], [3.426622, 0.0, 4.690708]], "positions": [[3.293034, 0.0, 1.017884], [10.661405, 1.5195, 1.017884], [13.059038, 0.0, 1.031956], [5.690666, 1.5195, 1.031956], [8.21748, 0.0, 1.243038], [15.585851, 1.5195, 1.243038], [9.945886, 0.0, 3.44767], [2.577514, 1.5195, 3.44767], [5.104328, 0.0, 3.658752], [12.4727, 1.5195, 3.658752], [14.870332, 0.0, 3.672824], [7.50196, 1.5195, 3.672824], [5.031053, 0.0, 0.028144], [12.399424, 1.5195, 0.028144], [13.132313, 0.0, 4.662564], [5.763942, 1.5195, 4.662564], [14.729686, 0.0, 1.805923], [7.361314, 1.5195, 1.805923], [3.43368, 0.0, 2.884785], [10.802051, 1.5195, 2.884785]]}, "structure_after_relaxing_A": {"symbols": ["O", "O", "O", "O", "O", "O", "O", "O", "O", "O", "O", "O", "Ga", "Ga", "Ga", "Ga", "Ga", "Ga", "Ga", "Ga"], "cell": [[14.736743, 0.0, 0.0], [0.0, 3.039, 0.0], [3.426225, 0.0, 4.690446]], "positions": [[3.297421, 0.0, 1.017088], [10.665793, 1.5195, 1.017088], [13.067988, 0.0, 1.028597], [5.699616, 1.5195, 1.028597], [8.21696, 0.0, 1.236685], [15.585331, 1.5195, 1.236685], [9.946008, 0.0, 3.453761], [2.577637, 1.5195, 3.453761], [5.09498, 0.0, 3.661849], [12.463352, 1.5195, 3.661849], [14.865547, 0.0, 3.673358], [7.497175, 1.5195, 3.673358], [5.039426, 0.0, 0.014017], [12.407798, 1.5195, 0.014017], [13.123541, 0.0, 4.676429], [5.75517, 1.5195, 4.676429], [14.726074, 0.0, 1.811683], [7.357702, 1.5195, 1.811683], [3.436894, 0.0, 2.878763], [10.805266, 1.5195, 2.878763]]}}], "superlattice": {"thicknesses_A": {"β-AlGaO₃": 13.6, "β-Ga₂O₃": 14.1}, "atoms_held": [1, 4, 7, 10, 13, 16, 19, 22, 25, 28, 31, 34, 37, 40, 43, 46, 49, 52, 55, 58, 61, 64, 67, 70, 73, 76, 79, 82, 85, 88, 91, 94, 97, 100, 103, 106, 109, 112, 115, 118], "structure_before_relaxing_A": {"symbols": ["O", "O", "O", "O", "O", "O", "O", "O", "O", "O", "O", "O", "O", "O", "O", "O", "O", "O", "O", "O", "O", "O", "O", "O", "O", "O", "O", "O", "O", "O", "O", "O", "O", "O", "O", "O", "Al", "Al", "Al", "Al", "Al", "Al", "Al", "Al", "Al", "Al", "Al", "Al", "Ga", "Ga", "Ga", "Ga", "Ga", "Ga", "Ga", "Ga", "Ga", "Ga", "Ga", "Ga", "O", "O", "O", "O", "O", "O", "O", "O", "O", "O", "O", "O", "O", "O", "O", "O", "O", "O", "O", "O", "O", "O", "O", "O", "O", "O", "O", "O", "O", "O", "O", "O", "O", "O", "O", "O", "Ga", "Ga", "Ga", "Ga", "Ga", "Ga", "Ga", "Ga", "Ga", "Ga", "Ga", "Ga", "Ga", "Ga", "Ga", "Ga", "Ga", "Ga", "Ga", "Ga", "Ga", "Ga", "Ga", "Ga"], "cell": [[14.736743, 0.0, 0.0], [0.0, 3.039, 0.0], [5.89096, 0.0, 27.713919]], "positions": [[3.325463, 0.0, 0.968839], [6.775139, 0.0, 5.516366], [10.224815, 0.0, 10.063893], [10.693835, 1.5195, 0.968839], [14.143511, 1.5195, 5.516366], [2.856444, 1.5195, 10.063893], [13.058429, 0.0, 0.946653], [1.771362, 0.0, 5.49418], [5.221038, 0.0, 10.041707], [5.690057, 1.5195, 0.946653], [9.139733, 1.5195, 5.49418], [12.589409, 1.5195, 10.041707], [8.270512, 0.0, 1.162664], [11.720188, 0.0, 5.710191], [15.169864, 0.0, 10.257718], [0.902141, 1.5195, 1.162664], [4.351817, 1.5195, 5.710191], [7.801493, 1.5195, 10.257718], [9.915907, 0.0, 3.384862], [13.365583, 0.0, 7.932389], [16.815259, 0.0, 12.479916], [2.547535, 1.5195, 3.384862], [5.997211, 1.5195, 7.932389], [9.446887, 1.5195, 12.479916], [5.12799, 0.0, 3.600874], [8.577666, 0.0, 8.148401], [12.027342, 0.0, 12.695928], [12.496362, 1.5195, 3.600874], [15.946038, 1.5195, 8.148401], [4.658971, 1.5195, 12.695928], [14.860956, 0.0, 3.578687], [3.573889, 0.0, 8.126214], [7.023565, 0.0, 12.673741], [7.492584, 1.5195, 3.578687], [10.94226, 1.5195, 8.126214], [14.391936, 1.5195, 12.673741], [5.008453, 0.0, 0.016292], [8.458129, 0.0, 4.563819], [11.907805, 0.0, 9.111346], [12.376825, 1.5195, 0.016292], [1.089758, 1.5195, 4.563819], [4.539434, 1.5195, 9.111346], [13.177966, 0.0, 4.531235], [16.627642, 0.0, 9.078762], [5.340575, 0.0, 13.626289], [5.809594, 1.5195, 4.531235], [9.25927, 1.5195, 9.078762], [12.708946, 1.5195, 13.626289], [14.737211, 0.0, 1.708095], [3.450144, 0.0, 6.255622], [6.89982, 0.0, 10.803149], [7.368839, 1.5195, 1.708095], [10.818515, 1.5195, 6.255622], [14.268191, 1.5195, 10.803149], [3.449208, 0.0, 2.839431], [6.898884, 0.0, 7.386958], [10.34856, 0.0, 11.934485], [10.81758, 1.5195, 2.839431], [14.267256, 1.5195, 7.386958], [2.980189, 1.5195, 11.934485], [13.646449, 0.0, 14.659669], [17.072674, 0.0, 19.350115], [5.762156, 0.0, 24.040561], [6.278078, 1.5195, 14.659669], [9.704303, 1.5195, 19.350115], [13.130528, 1.5195, 24.040561], [8.680273, 0.0, 14.671178], [12.106498, 0.0, 19.361624], [15.532723, 0.0, 24.05207], [16.048644, 1.5195, 14.671178], [4.738126, 1.5195, 19.361624], [8.164351, 1.5195, 24.05207], [3.829245, 0.0, 14.879266], [7.25547, 0.0, 19.569712], [10.681695, 0.0, 24.260158], [11.197616, 1.5195, 14.879266], [14.623841, 1.5195, 19.569712], [18.050066, 1.5195, 24.260158], [5.558293, 0.0, 17.096342], [8.984518, 0.0, 21.786788], [12.410743, 0.0, 26.477234], [12.926665, 1.5195, 17.096342], [16.35289, 1.5195, 21.786788], [19.779115, 1.5195, 26.477234], [15.444008, 0.0, 17.30443], [18.870233, 0.0, 21.994876], [7.559715, 0.0, 26.685322], [8.075637, 1.5195, 17.30443], [11.501862, 1.5195, 21.994876], [14.928087, 1.5195, 26.685322], [10.477832, 0.0, 17.315939], [13.904057, 0.0, 22.006385], [17.330282, 0.0, 26.696831], [17.846203, 1.5195, 17.315939], [6.535685, 1.5195, 22.006385], [9.96191, 1.5195, 26.696831], [15.388454, 0.0, 13.656598], [4.077936, 0.0, 18.347044], [7.504161, 0.0, 23.03749], [8.020083, 1.5195, 13.656598], [11.446308, 1.5195, 18.347044], [14.872533, 1.5195, 23.03749], [8.735826, 0.0, 18.31901], [12.162051, 0.0, 23.009456], [15.588276, 0.0, 27.699902], [16.104198, 1.5195, 18.31901], [19.530423, 1.5195, 23.009456], [8.219905, 1.5195, 27.699902], [10.338359, 0.0, 15.454264], [13.764584, 0.0, 20.14471], [17.190809, 0.0, 24.835156], [17.70673, 1.5195, 15.454264], [6.396212, 1.5195, 20.14471], [9.822437, 1.5195, 24.835156], [13.785922, 0.0, 16.521344], [17.212147, 0.0, 21.21179], [5.901629, 0.0, 25.902236], [6.417551, 1.5195, 16.521344], [9.843776, 1.5195, 21.21179], [13.270001, 1.5195, 25.902236]]}, "structure_after_relaxing_A": {"symbols": ["O", "O", "O", "O", "O", "O", "O", "O", "O", "O", "O", "O", "O", "O", "O", "O", "O", "O", "O", "O", "O", "O", "O", "O", "O", "O", "O", "O", "O", "O", "O", "O", "O", "O", "O", "O", "Al", "Al", "Al", "Al", "Al", "Al", "Al", "Al", "Al", "Al", "Al", "Al", "Ga", "Ga", "Ga", "Ga", "Ga", "Ga", "Ga", "Ga", "Ga", "Ga", "Ga", "Ga", "O", "O", "O", "O", "O", "O", "O", "O", "O", "O", "O", "O", "O", "O", "O", "O", "O", "O", "O", "O", "O", "O", "O", "O", "O", "O", "O", "O", "O", "O", "O", "O", "O", "O", "O", "O", "Ga", "Ga", "Ga", "Ga", "Ga", "Ga", "Ga", "Ga", "Ga", "Ga", "Ga", "Ga", "Ga", "Ga", "Ga", "Ga", "Ga", "Ga", "Ga", "Ga", "Ga", "Ga", "Ga", "Ga"], "cell": [[14.736743, 0.0, 0.0], [0.0, 3.039, 0.0], [5.89096, 0.0, 27.713919]], "positions": [[3.366292, 0.0, 0.957929], [6.775139, 0.0, 5.516366], [10.22853, 0.0, 10.058015], [10.734664, 1.5195, 0.957929], [14.143511, 1.5195, 5.516366], [2.860158, 1.5195, 10.058015], [13.062513, 0.0, 0.912772], [1.771362, 0.0, 5.49418], [5.219959, 0.0, 10.044593], [5.694142, 1.5195, 0.912772], [9.139733, 1.5195, 5.49418], [12.58833, 1.5195, 10.044593], [8.226622, 0.0, 1.175863], [11.720188, 0.0, 5.710191], [15.17054, 0.0, 10.266263], [0.85825, 1.5195, 1.175863], [4.351817, 1.5195, 5.710191], [7.802168, 1.5195, 10.266263], [9.915231, 0.0, 3.376318], [13.365583, 0.0, 7.932389], [16.859149, 0.0, 12.466718], [2.54686, 1.5195, 3.376318], [5.997211, 1.5195, 7.932389], [9.490778, 1.5195, 12.466718], [5.129069, 0.0, 3.597988], [8.577666, 0.0, 8.148401], [12.023258, 0.0, 12.729809], [12.497441, 1.5195, 3.597988], [15.946038, 1.5195, 8.148401], [4.654886, 1.5195, 12.729809], [14.857241, 0.0, 3.584566], [3.573889, 0.0, 8.126214], [6.982736, 0.0, 12.684651], [7.48887, 1.5195, 3.584566], [10.94226, 1.5195, 8.126214], [14.351107, 1.5195, 12.684651], [5.032463, 0.0, -0.025744], [8.458129, 0.0, 4.563819], [11.908802, 0.0, 9.109153], [12.400834, 1.5195, -0.025744], [1.089758, 1.5195, 4.563819], [4.540431, 1.5195, 9.109153], [13.176969, 0.0, 4.533428], [16.627642, 0.0, 9.078762], [5.316565, 0.0, 13.668325], [5.808597, 1.5195, 4.533428], [9.25927, 1.5195, 9.078762], [12.684937, 1.5195, 13.668325], [14.708359, 0.0, 1.718277], [3.450144, 0.0, 6.255622], [6.897567, 0.0, 10.814673], [7.339987, 1.5195, 1.718277], [10.818515, 1.5195, 6.255622], [14.265938, 1.5195, 10.814673], [3.451461, 0.0, 2.827908], [6.898884, 0.0, 7.386958], [10.377412, 0.0, 11.924303], [10.819833, 1.5195, 2.827908], [14.267256, 1.5195, 7.386958], [3.009041, 1.5195, 11.924303], [13.608988, 0.0, 14.668863], [17.072674, 0.0, 19.350115], [5.757624, 0.0, 24.048095], [6.240617, 1.5195, 14.668863], [9.704303, 1.5195, 19.350115], [13.125995, 1.5195, 24.048095], [8.682109, 0.0, 14.701861], [12.106498, 0.0, 19.361624], [15.53365, 0.0, 24.04942], [16.05048, 1.5195, 14.701861], [4.738126, 1.5195, 19.361624], [8.165278, 1.5195, 24.04942], [3.874122, 0.0, 14.86511], [7.25547, 0.0, 19.569712], [10.680168, 0.0, 24.25207], [11.242494, 1.5195, 14.86511], [14.623841, 1.5195, 19.569712], [18.04854, 1.5195, 24.25207], [5.55982, 0.0, 17.10443], [8.984518, 0.0, 21.786788], [12.365866, 0.0, 26.491389], [12.928191, 1.5195, 17.10443], [16.35289, 1.5195, 21.786788], [19.734237, 1.5195, 26.491389], [15.443081, 0.0, 17.30708], [18.870233, 0.0, 21.994876], [7.557879, 0.0, 26.654639], [8.074709, 1.5195, 17.30708], [11.501862, 1.5195, 21.994876], [14.926251, 1.5195, 26.654639], [10.482364, 0.0, 17.308405], [13.904057, 0.0, 22.006385], [17.367743, 0.0, 26.687637], [17.850736, 1.5195, 17.308405], [6.535685, 1.5195, 22.006385], [9.999371, 1.5195, 26.687637], [15.365675, 0.0, 13.698333], [4.077936, 0.0, 18.347044], [7.503237, 0.0, 23.040209], [7.997304, 1.5195, 13.698333], [11.446308, 1.5195, 18.347044], [14.871609, 1.5195, 23.040209], [8.73675, 0.0, 18.31629], [12.162051, 0.0, 23.009456], [15.611056, 0.0, 27.658167], [16.105122, 1.5195, 18.31629], [19.530423, 1.5195, 23.009456], [8.242684, 1.5195, 27.658167], [10.369191, 0.0, 15.442868], [13.764584, 0.0, 20.14471], [17.192803, 0.0, 24.826386], [17.737563, 1.5195, 15.442868], [6.396212, 1.5195, 20.14471], [9.824432, 1.5195, 24.826386], [13.783928, 0.0, 16.530114], [17.212147, 0.0, 21.21179], [5.870797, 0.0, 25.913632], [6.415556, 1.5195, 16.530114], [9.843776, 1.5195, 21.21179], [13.239168, 1.5195, 25.913632]]}}, "run_times": ["r²SCAN relaxation of a strained layer in the DFT code, 2 runs (20 atoms): 19 to 27 s each on 16 vCPUs (AMD EPYC).", "r²SCAN bands and permittivity of a strained layer in the DFT code, 2 runs (20 atoms): 119 to 196 s each on 16 vCPUs (AMD EPYC).", "r²SCAN, HSE06, dielectric-dependent hybrid and spin–orbit levels of a strained layer in the DFT code, 2 runs (20 atoms): 31 to 56 s each on 16 vCPUs (AMD EPYC, Intel Xeon).", "r²SCAN relaxation of the superlattice (120 atoms): 174 s on 16 vCPUs (Intel Xeon)."]}